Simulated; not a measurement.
{"material": "amorphous SiO₂/largely crystalline HfO₂ with an oxide layer of 75% Cs and 25% Mg", "family": "dipole layers between amorphous silica and largely crystalline hafnia", "design": {"dopant": "Cs", "codopant": "Mg", "share": 25}, "added_cations_1e14_per_cm2": {"Cs": 5.44, "Mg": 1.81}, "method": "Learned potentials made this structure. NEP89 quenched the two films, and PET-MAD relaxed them, and then, with every mass set to 25 u, melted the middle of the stack at 5000 K, held it at 3200 K for 4.5 ps, cooled it to 1400 K in 9 ps and then to 100 K, and relaxed it. r²SCAN at 500 eV (PAW, Γ point, dipole correction) then relaxed it for up to 12 steps, towards 0.12 eV/Å. Atoms tagged 0 stayed where the potentials put them, and those tagged 2 moved as one body. The undoped stacks' and crystalline oxides' values were calculated beforehand in the DFT code, with the same PAW files. A threshold shift is the vacuum step of a blank, which is the same stack with a layer of HfO₂, less this stack's.", "check_against_measurements": "This method missed its check: for six elements, differences between mean shifts were 0.32 V off, where 0.25 was allowed and predicting no change gives 0.44. That supports a large change's direction, and not its size. The other quantities are unchecked. No measured shift was compared for Cs.", "limits": "There is no silicon channel, gate metal or fixed charge, and the layer was put at the interface by hand. The potentials have no explicit long-range electrostatics. PET-MAD's energies favour large dipoles more than r²SCAN's do, so it probably exaggerates differences between layers. The slab's free faces can set its gap. The melt's height is fixed by an assumed volume for each oxide, which the added thickness mostly repeats.", "note": "This is one small glass. Its step scatters from glass to glass by 0.6 to 1.2 V, depending on the layer, so only the mean of many is a prediction. A state's shares are as the DFT code divides it among the atoms, and another division would give other shares.", "zero_of_the_shifts": "The blank only adds HfO₂ to HfO₂, which should shift nothing, yet its vacuum step lies 0.26 ± 0.05 V from that of the stack with no layer, for an unknown cause. So the zero of these shifts is unsure by about that much, and those from the blank were mostly more negative than the measured ones.", "threshold_shift_of_all_cells_V": {"mean": -1.752, "standard_error": 0.116, "cells": 122, "mean_from_the_stack_with_no_layer": -1.481}, "left_out_of_the_mean_because": "the gap was under 0.2 eV", "r2SCAN": {"vacuum_step_hafnia_less_silica_eV": 4.343, "slab_gap_eV": 0.061, "highest_filled_state_shares": {"Si": 0.0, "O": 0.95, "Hf": 0.04, "Cs": 0.01, "Mg": 0.0}, "lowest_empty_state_shares": {"Si": 0.29, "O": 0.7, "Hf": 0.0, "Cs": 0.01, "Mg": 0.0}, "threshold_shift_V": -6.485, "largest_force_left_eV_per_angstrom": 0.295, "dopants": {"Cs": {"effective_coordination_number": 6.48, "oxygen_bond_angstrom": 3.054, "share_of_its_oxygens_on_Si": 0.68, "share_of_its_oxygens_on_Hf": 0.45}, "Mg": {"effective_coordination_number": 3.93, "oxygen_bond_angstrom": 1.972, "share_of_its_oxygens_on_Si": 0.5, "share_of_its_oxygens_on_Hf": 0.75}}, "Si_O_Si_bridges": 43, "oxygens_on_one_Si": 9, "O_O_bonds": 0}, "structure_from_the_learned_potentials": {"cell_angstrom": [10.5, 10.5, 30.0], "elements": "Si Si O O O Si O Si Si O O Si O O Si O O O O O O Si O O Si Si Si Si O O O Si O O O O Si O Si O O O O O Si O O O Si O O Si O Si O O Si O O O Si O Si O O O O O Si O Si O Hf O Hf O O O O O O O O O Hf Hf Hf Hf O O O O O O O Hf Hf Hf O O O O O Hf Hf O O O O Hf O Hf O O O Hf O Hf Hf O Hf O O Hf O O O O Hf Hf Hf O Hf O O O O O Hf O Hf O O O Cs Cs Cs O O Cs O Mg Cs O Cs O Mg", "tags": "1101001110111000010010110100001001100010000000110111110001011111001110111111111111212121212221121122212222212222121221221212122121211121211112221111111111111", "positions_angstrom": [[0.819, 3.217, 13.532], [5.555, 7.528, 9.669], [6.332, 1.3, 5.323], [0.978, 4.381, 14.662], [5.314, 8.679, 8.531], [4.929, 1.329, 6.177], [5.298, 2.533, 10.957], [7.694, 5.313, 9.967], [3.251, 1.184, 14.175], [9.841, 3.925, 7.051], [6.707, 4.85, 11.076], [9.511, 10.109, 12.604], [2.118, 4.994, 10.007], [1.359, 10.039, 5.57], [8.41, 9.022, 7.518], [3.289, 8.158, 5.75], [5.456, 6.79, 6.547], [8.661, 6.616, 10.276], [3.045, 9.826, 7.763], [9.927, 9.384, 7.089], [4.339, 6.586, 10.142], [8.284, 3.799, 7.512], [2.712, 2.298, 10.436], [9.856, 8.409, 17.232], [10.483, 0.13, 6.215], [0.797, 7.683, 17.325], [7.74, 1.018, 6.098], [6.879, 6.454, 7.241], [4.402, 2.863, 6.257], [0.426, 1.409, 7.085], [0.961, 3.643, 11.891], [3.821, 6.833, 6.53], [3.861, 0.31, 5.487], [7.46, 2.694, 12.353], [1.806, 1.991, 13.85], [8.003, 7.577, 6.913], [0.567, 2.962, 7.477], [3.082, 6.84, 8.008], [1.56, 3.451, 10.387], [7.867, 2.301, 7.084], [8.279, 9.181, 9.11], [9.19, 0.723, 5.344], [6.716, 6.516, 8.86], [3.444, 5.372, 5.903], [4.472, 10.071, 8.536], [1.948, 3.514, 6.902], [9.538, 1.001, 11.606], [4.201, 0.168, 10.04], [2.856, 9.693, 6.133], [0.925, 6.285, 16.457], [9.75, 2.763, 13.638], [3.307, 5.713, 9.187], [6.514, 8.082, 10.815], [8.731, 1.85, 12.779], [8.104, 3.951, 9.104], [0.556, 2.949, 9.095], [3.469, 4.04, 6.853], [3.052, 10.24, 14.851], [7.447, 10.14, 6.88], [8.445, 0.426, 13.613], [6.077, 3.558, 12.045], [3.806, 0.998, 12.567], [0.843, 4.597, 16.379], [2.204, 3.964, 17.043], [3.98, 4.497, 8.358], [5.157, 0.792, 7.711], [9.952, 4.026, 16.949], [8.81, 8.915, 11.692], [4.045, 1.525, 11.07], [7.414, 4.981, 6.816], [8.124, 8.213, 10.474], [0.372, 9.599, 13.116], [7.588, 6.424, 20.516], [2.37, 5.293, 20.888], [7.546, 1.176, 20.459], [5.9, 5.302, 20.707], [9.272, 0.061, 20.747], [0.629, 4.94, 19.109], [7.538, 7.748, 18.969], [2.119, 8.628, 17.116], [7.694, 5.028, 18.93], [9.354, 2.595, 20.979], [2.356, 9.534, 24.668], [5.883, 7.821, 21.005], [2.354, 2.85, 23.142], [2.34, 3.854, 19.359], [5.853, 8.099, 23.148], [9.234, 9.076, 19.237], [4.104, 6.696, 22.662], [5.8, 2.556, 20.906], [9.355, 9.53, 24.673], [7.603, 9.218, 22.855], [2.353, 1.474, 24.615], [9.406, 7.839, 20.897], [3.967, 2.493, 18.821], [4.106, 0.185, 24.24], [2.388, 9.069, 19.403], [9.397, 3.813, 19.256], [2.354, 6.724, 24.618], [0.604, 9.217, 22.852], [0.607, 6.696, 22.661], [7.672, 10.276, 18.822], [0.604, 3.967, 22.85], [5.854, 2.851, 23.143], [7.605, 0.183, 24.241], [2.352, 4.282, 24.669], [7.602, 6.698, 22.662], [4.101, 7.792, 19.109], [4.103, 1.446, 22.658], [7.604, 5.434, 24.241], [0.606, 1.446, 22.657], [9.354, 2.85, 23.142], [9.344, 5.28, 20.794], [5.855, 4.279, 24.672], [5.768, 0.056, 20.449], [4.104, 5.434, 24.243], [7.605, 1.446, 22.658], [5.849, 9.037, 18.994], [0.605, 5.433, 24.24], [9.355, 6.721, 24.615], [0.557, 1.115, 20.544], [4.104, 3.968, 22.854], [2.323, 7.842, 21.05], [9.354, 8.1, 23.146], [2.386, 0.07, 20.805], [4.107, 9.22, 22.851], [9.354, 1.47, 24.611], [0.599, 2.411, 19.041], [2.355, 8.1, 23.145], [4.071, 1.217, 20.401], [0.605, 0.185, 24.238], [3.831, 10.342, 18.688], [4.16, 6.412, 20.571], [4.045, 5.01, 19.057], [5.854, 9.528, 24.677], [5.532, 9.089, 17.05], [9.355, 4.28, 24.67], [2.392, 2.597, 20.988], [5.938, 3.876, 19.125], [5.687, 3.885, 17.183], [0.624, 6.322, 20.619], [5.855, 1.468, 24.61], [7.605, 3.968, 22.852], [5.851, 6.719, 24.617], [2.162, 7.663, 13.683], [4.319, 6.334, 16.443], [7.997, 6.196, 16.265], [5.261, 4.168, 13.188], [7.653, 2.509, 18.971], [6.973, 1.332, 16.213], [4.108, 2.032, 15.214], [3.755, 9.786, 16.67], [0.335, 0.78, 16.359], [0.578, 10.077, 19.089], [1.001, 10.131, 9.969], [0.91, 7.475, 18.957], [3.988, 3.044, 16.824]]}, "structure_after_r2SCAN": {"cell_angstrom": [10.5, 10.5, 30.0], "elements": "Si Si O O O Si O Si Si O O Si O O Si O O O O O O Si O O Si Si Si Si O O O Si O O O O Si O Si O O O O O Si O O O Si O O Si O Si O O Si O O O Si O Si O O O O O Si O Si O Hf O Hf O O O O O O O O O Hf Hf Hf Hf O O O O O O O Hf Hf Hf O O O O O Hf Hf O O O O Hf O Hf O O O Hf O Hf Hf O Hf O O Hf O O O O Hf Hf Hf O Hf O O O O O Hf O Hf O O O Cs Cs Cs O O Cs O Mg Cs O Cs O Mg", "tags": "1101001110111000010010110100001001100010000000110111110001011111001110111111111111212121212221121122212222212222121221221212122121211121211112221111111111111", "positions_angstrom": [[0.728, 3.184, 13.329], [5.554, 7.527, 9.67], [6.332, 1.3, 5.323], [0.914, 4.379, 14.356], [5.314, 8.679, 8.531], [4.929, 1.329, 6.177], [5.401, 2.457, 10.674], [7.723, 5.294, 10.001], [3.106, 1.116, 13.91], [9.841, 3.925, 7.051], [6.736, 4.833, 11.097], [9.421, 10.204, 12.436], [2.051, 5.062, 9.903], [1.359, 10.039, 5.57], [8.41, 9.022, 7.518], [3.289, 8.158, 5.75], [5.456, 6.79, 6.547], [8.664, 6.611, 10.258], [3.045, 9.826, 7.763], [9.927, 9.384, 7.089], [4.349, 6.58, 10.125], [8.284, 3.799, 7.512], [2.795, 2.413, 10.229], [9.734, 8.401, 16.637], [10.483, 0.13, 6.215], [0.634, 7.648, 16.853], [7.74, 1.018, 6.098], [6.879, 6.454, 7.241], [4.402, 2.863, 6.257], [0.426, 1.409, 7.085], [0.914, 3.656, 11.722], [3.821, 6.833, 6.53], [3.861, 0.31, 5.487], [7.158, 2.695, 12.522], [1.655, 1.899, 13.546], [8.003, 7.577, 6.913], [0.567, 2.962, 7.477], [3.082, 6.84, 8.008], [1.589, 3.496, 10.305], [7.867, 2.301, 7.084], [8.279, 9.181, 9.11], [9.19, 0.723, 5.344], [6.716, 6.516, 8.86], [3.444, 5.372, 5.903], [4.472, 10.071, 8.536], [1.948, 3.514, 6.902], [9.143, 1.03, 11.379], [4.181, 0.152, 9.992], [2.856, 9.693, 6.133], [0.739, 6.216, 16.047], [9.631, 2.818, 13.327], [3.313, 5.719, 9.186], [6.505, 8.075, 10.806], [8.517, 1.876, 12.681], [8.104, 3.951, 9.104], [0.556, 2.949, 9.095], [3.469, 4.04, 6.853], [2.931, 10.137, 14.461], [7.447, 10.14, 6.88], [8.437, 0.444, 13.542], [5.889, 3.53, 11.88], [3.752, 1.034, 12.343], [0.716, 4.545, 16.093], [2.106, 3.88, 16.616], [3.98, 4.497, 8.358], [5.157, 0.792, 7.711], [9.811, 3.883, 16.484], [8.745, 8.866, 11.729], [4.064, 1.58, 10.907], [7.414, 4.981, 6.816], [8.112, 8.205, 10.477], [0.399, 9.839, 12.679], [7.511, 6.289, 20.012], [2.26, 5.146, 20.373], [7.47, 1.043, 19.958], [5.807, 5.171, 20.189], [9.191, -0.094, 20.244], [0.547, 4.87, 18.521], [7.486, 7.62, 18.454], [2.0, 8.495, 16.598], [7.617, 4.912, 18.428], [9.26, 2.431, 20.446], [2.264, 9.375, 24.142], [5.796, 7.679, 20.441], [2.262, 2.691, 22.617], [2.244, 3.734, 18.889], [5.762, 7.94, 22.622], [9.162, 8.955, 18.771], [4.013, 6.537, 22.136], [5.722, 2.413, 20.378], [9.264, 9.372, 24.147], [7.512, 9.059, 22.33], [2.262, 1.315, 24.089], [9.302, 7.685, 20.396], [3.905, 2.393, 18.339], [4.015, 0.026, 23.714], [2.29, 8.964, 18.93], [9.302, 3.689, 18.767], [2.263, 6.566, 24.092], [0.513, 9.059, 22.327], [0.516, 6.538, 22.136], [7.59, 10.15, 18.321], [0.512, 3.809, 22.324], [5.763, 2.692, 22.617], [7.514, 0.025, 23.715], [2.26, 4.124, 24.143], [7.511, 6.539, 22.136], [3.989, 7.685, 18.59], [4.012, 1.288, 22.133], [7.513, 5.275, 23.716], [0.515, 1.287, 22.131], [9.263, 2.691, 22.616], [9.275, 5.122, 20.281], [5.764, 4.12, 24.146], [5.679, -0.084, 19.931], [4.012, 5.275, 23.718], [7.514, 1.287, 22.132], [5.793, 8.884, 18.529], [0.514, 5.275, 23.715], [9.263, 6.562, 24.09], [0.477, 0.994, 20.047], [4.013, 3.809, 22.329], [2.223, 7.676, 20.508], [9.263, 7.941, 22.621], [2.304, -0.084, 20.328], [4.016, 9.062, 22.326], [9.263, 1.311, 24.085], [0.523, 2.322, 18.548], [2.264, 7.942, 22.62], [3.988, 1.082, 19.91], [0.514, 0.026, 23.713], [3.71, 10.245, 18.186], [4.056, 6.287, 20.051], [3.948, 4.903, 18.53], [5.762, 9.369, 24.151], [5.448, 8.93, 16.56], [9.264, 4.122, 24.144], [2.295, 2.433, 20.466], [5.862, 3.76, 18.652], [5.64, 3.827, 16.683], [0.521, 6.197, 20.105], [5.764, 1.309, 24.084], [7.514, 3.809, 22.327], [5.76, 6.56, 24.092], [1.82, 7.598, 13.56], [4.195, 6.252, 16.012], [7.836, 6.092, 15.861], [4.717, 4.168, 12.644], [7.576, 2.389, 18.458], [6.764, 1.14, 15.936], [3.995, 1.97, 14.881], [3.665, 9.642, 16.267], [0.162, 0.79, 16.07], [0.497, 10.001, 18.576], [1.057, 10.317, 10.051], [0.672, 7.455, 18.474], [3.91, 3.031, 16.442]]}, "run_times": ["melt and quench of 2 cells with the learned potential PET-MAD, 64 runs (157 atoms): 2,923 to 5,324 s each on 4 vCPUs (AMD EPYC, Intel Xeon).", "r²SCAN relaxation, 126 runs (157 atoms): 111 to 1,093 s each on 16 vCPUs (AMD EPYC, Intel Xeon).", "HSE06 single point, 4 runs (157 atoms): 379 to 848 s each on 16 vCPUs (AMD EPYC, Intel Xeon)."]}